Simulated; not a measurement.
{"fragment": "Si2H6", "formula": "Si2H6", "covered_by": "(EtCp)*, 5 in the cell, or 3.4 a nm²", "abbreviations": {"EtCp": "ethylcyclopentadienyl, C7H9"}, "face": "CoSi₂(111)", "about": "Part of a network of reactions for the thermal atomic layer deposition of CoSi2 on itself. The slab was cut from the crystal at rev-vdW-DF2's lattice (a = 5.349 Å), and is 10.7 Å thick, with its lowest 50% of atoms held and Si outermost. In rev-vdW-DF2 it had the lowest surface energy of 18 endings of 9 low-index faces that aren't polar, each in its smallest cell, at chemical potentials midway between those of the film's equilibria with its two neighbouring solids. In rev-vdW-DF2's tests of this slab with Cl, CO and an adatom, a finer k-mesh than the energies' moved an energy of adsorption by up to 0.02 eV (1.6%), a wider cell (where the site was the same) by 0.01 eV (1.2%), and more held layers by 0.09 eV (7.5%), where the percentages are of those energies' mean size.", "method": "Plane-wave PAW DFT in our DFT code. rev-vdW-DF2 made the structures and vibrations, from starts that learned potentials proposed, and r²SCAN+rVV10, optB88-vdW and RPBE are single points on those structures. optB88-vdW is close kin to rev-vdW-DF2, so their agreement shows little. RPBE has no dispersion, so it binds large fragments too weakly, to the slab and to each other. A star marks what is adsorbed. Energies are electronic, with no zero-point energy unless they say so. PET-MAD ran with D3 dispersion. The slab is Co48Si96, with its lowest 72 atoms held, in a cell of 1.49 nm² by 32.5 Å, with a dipole correction. Its k-mesh is 2×2 shifted for structures and 3×3 shifted for energies, which are extrapolated from a Gaussian smearing of 0.2 eV. Each energy had a search for lower electronic states. rev-vdW-DF2's also tested for a magnet, and the other methods have spin only where it found one. In a bond or a structure the slab's atoms are marked (s) and the layer's (l), and z is from the slab's highest atom under the layer alone. Atoms count as bonded within 1.22 times the sum of their covalent radii plus 0.1 Å, and hollows of different stacking aren't told apart. Wavenumbers are with the slab held still, so by the reduced mass the stretch of a bond to one of its atoms is too low, by up to about half where that atom is much the lighter. The layer is held still too, so the stretch of a heavy atom's bond to one of its light atoms can be several times too low. The layer's copies are spectators, and whatever the equation names is added to them. Every structure has that same count, which stay whole on the slab but are arranged anew, and its energy is taken against the layer alone, as its own search arranged it, which needn't be the lowest way. What is added can squeeze the spectators into the rest of a small cell, which can cost more than on a wide face at this coverage. Only a metal atom that is added, bare or in a complex, may bond to spectators, and not if one of its ligands is their like. Any other bond to one counts as another species, and so as another step. Whether such a layer would form, or last at a process's temperature, isn't tested here.", "the_layer_alone_in_rev-vdW-DF2": {"copies_by_their_bonds": {"C to 1 Co and 1 Si (×2); C to 1 Si": 1, "C to 1 Co and 1 Si; C to 1 Si (×2)": 1, "C to 1 Co; C to 1 Co and 1 Si; C to 1 Si": 1, "C to 1 Co; C to 1 Si (×2)": 1, "C to 1 Si": 1}}, "known_errors": ["Against 9 binding energies of H, O and small molecules on Ru, Rh and Ir, derived from measurements, the mean absolute error was 0.33 eV (29% of the mean size) in rev-vdW-DF2, 0.49 (43%) in r²SCAN+rVV10, 0.33 (29%) in optB88-vdW and 0.29 (25%) in RPBE. In rev-vdW-DF2, all of them were too strong. RPBE's error is mostly that of NH₃ and two alkanes, which it binds too weakly or not at all. In rev-vdW-DF2, 7 differences between them of over 0.2 eV (0.61 on average) were 25% off, and 100% had the right sign. So rev-vdW-DF2 missed our pass mark (0.2 eV and 25%, with differences under 50% off and 85% right in sign). Trends between faces are barely tested. No measured case had a halogen, a precursor or a large ligand, or was on Mo or a compound.", "That check is of clean faces. Among spectators only two values were checked, water's binding among O on Ru and CO's barrier to burning among O on Rh (with 0.44 of a layer, against the measured 0.5), and the mean absolute error was 0.18 eV (20% of the mean size) in rev-vdW-DF2, 0.33 (37%) in r²SCAN+rVV10, 0.18 (21%) in optB88-vdW and 0.27 (30%) in RPBE. These are too few for a pass.", "A lower arrangement may exist. A fragment that is no step's reactant has seldom had such a start.", "Of 161 random states and tops on covered faces, a search twice as long from another seed found one lower by over 0.1 eV for 29 (18%), by 1.12 eV at most, and only a higher one for 25. It found one for 1 of the 2 that had none.", "In 14 random cases with no spin in the narrower cells, VASP's r²SCAN+rVV10 gave the saddles' heights over their two ends within 0.008 eV of this program's on average (1.0% of their mean size), and 0.04 eV at worst."], "search": "The learned potential PET-MAD relaxed 56 starts, and then 32 changes to the lowest. The starts brought the free molecule down onto the layer or into a hole in it, or took its poses from the clean face, so a lower form may lie behind a barrier. Some were set aside, as two spectators came within bonding distance (5 starts); it bonded to a spectator (1 start); a spectator rose out of contact with the slab (1 start). Another learned potential relaxed the lowest again. DFT relaxed 4 of the proposed structures.", "reaction": "Si2H6(g) → Si2H6*", "its_energy_eV": {"covered": {"rev-vdW-DF2": -0.37, "r²SCAN+rVV10": -0.36, "optB88-vdW": -0.51, "RPBE": 0.26, "range": "0.77 eV, 205% of their mean size (0.15 eV without RPBE)", "signs": "differ, but only by RPBE's"}, "clean": {"rev-vdW-DF2": -0.35, "r²SCAN+rVV10": -0.33, "optB88-vdW": -0.43, "RPBE": 0.19}}, "rise_from_the_clean_face_eV": {"rev-vdW-DF2": -0.02, "r²SCAN+rVV10": -0.03, "optB88-vdW": -0.09, "RPBE": 0.07, "range": "0.16 eV, of values near zero (0.07 eV without RPBE)", "signs": "differ, but only by RPBE's"}, "in_rev-vdW-DF2": {"bonded": "it lies clear of the slab", "bonded_on_the_clean_face": "no bond to the slab", "bonds_to_the_slab_Å": "none, and the nearest contact is 4.97 Å", "own_bonds_Å": {"Si1–H2": 1.5, "Si1–H3": 1.49, "Si1–H4": 1.49, "Si1–Si5": 2.35, "Si5–H6": 1.5, "Si5–H7": 1.49, "Si5–H8": 1.5}, "bader_charge_e": 0.01, "bader_charges_e": {"Si1": 1.94, "H2": -0.65, "H3": -0.65, "H4": -0.64, "Si5": 1.94, "H6": -0.65, "H7": -0.64, "H8": -0.65}, "work_function_eV": {"the_layer_alone": 3.71, "with_it": 3.78}, "wavenumbers_cm-1": "33 46 49 61 73 128 162 379 387 419 599 610 808 886 905 913 918 926 2136 2143 2150 2156 2164 2169", "to_the_nearest_spectators_Å": ["H4–H(l) 2.27", "H3–H(l) 2.54", "H7–H(l) 2.93"], "structure_Å": "Si1 0.00 0.00 5.94; H2 -0.37 -0.65 7.23; H3 1.38 -0.45 5.57; H4 -0.95 -0.47 4.89; Si5 -0.13 2.33 6.18; H6 -1.33 2.68 7.01; H7 -0.27 3.02 4.86; H8 1.08 2.86 6.87; H(l) -0.97 -2.53 3.93; H(l) 2.64 -2.17 4.20; H(l) 0.22 4.84 2.62"}, "notes": ["Some of the clean face's values are from a cell of another width."], "run_times": ["a search for a fragment's layers with the learned potential PET-MAD (272 atoms): 11,290 s on 16 vCPUs (AMD EPYC).", "anneals by molecular dynamics, and relaxations with a learned potential, and not DFT (224 atoms): 123 s on one shared H100.", "relaxations with a learned potential, and not DFT, 2 runs (224 to 232 atoms): 2 to 4 s each on one shared H100.", "rev-vdW-DF2 relaxation of a slab in our DFT code, 8 runs (224 to 232 atoms): 333 to 1,909 s each on 16 vCPUs (AMD EPYC, Intel Xeon).", "rev-vdW-DF2 single point on a slab in our DFT code, with a search for lower electronic states, 2 runs (224 to 232 atoms): 405 to 541 s each on 32 vCPUs (AMD EPYC, Intel Xeon).", "a search for a fragment's poses with the learned potential PET-MAD (152 atoms): 424 s on 16 vCPUs (AMD EPYC).", "a search for a fragment's poses among spectators with the learned potential PET-MAD (232 atoms): 1,972 s on 16 vCPUs (Intel Xeon).", "r²SCAN+rVV10 single point on a slab in our DFT code, with a search for lower electronic states, 2 runs (224 to 232 atoms): 210 to 291 s each on 32 vCPUs (AMD EPYC, Intel Xeon).", "optB88-vdW single point on a slab in our DFT code, with a search for lower electronic states, 2 runs (224 to 232 atoms): 68 to 86 s each on 32 vCPUs (AMD EPYC).", "RPBE single point on a slab in our DFT code, with a search for lower electronic states, 2 runs (224 to 232 atoms): 66 to 72 s each on 32 vCPUs (AMD EPYC, Intel Xeon).", "rev-vdW-DF2 single point on a slab in our DFT code, with a search for lower electronic states (224 atoms): 81 s on 16 vCPUs (Intel Xeon).", "rev-vdW-DF2 force constants of an adsorbate by finite differences in our DFT code, 2 runs (232 atoms): 784 to 987 s each on 16 vCPUs (AMD EPYC, Intel Xeon)."]}